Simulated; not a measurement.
{"formula": "V3Mo3B4", "space_group": "Amm2", "property": "Bader charges", "method": {"name": "r²SCAN, with Bader's analysis of the density", "program": "our DFT code", "known_error": "In our tests on over 100 crystals, our DFT code's and VASP's mean charges of an element differed by 0.01 e in the median, and by about 0.3 e at most, in perchlorates, where our DFT code's match a calculation with all the electrons."}, "notes": ["Sites are numbered by element in the order of the structure's list, and are given only where an element's atoms differ by 0.05 e or more.", "A Bader charge is not an oxidation state: in a salt it's usually smaller, and in an alloy it also counts how the atoms share the space.", "Our own script averages the atoms' charges, and gives any maximum of the density on a bond between two like atoms of a non-metal or metalloid to those atoms.", "Electrons between the atoms, as in an electride, count as an atom's unless the density has a maximum there."], "structure": {"cell": {"a": 3.096, "b": 8.244, "c": 8.263}, "sites": [["V", "2a", 0, 0, 0], ["V", "4e", 0.5, 0.2477, 0.0721], ["Mo", "2a", 0, 0, 0.6452], ["Mo", "4d", 0, 0.1789, 0.3217], ["B", "2b", 0.5, 0, 0.2052], ["B", "2b", 0.5, 0, 0.4343], ["B", "4e", 0.5, 0.1101, 0.8271]], "relaxed_in": "r²SCAN", "starting_structure": "a calculated one from the Alexandria database"}, "values": {"mean_charges_e": {"V": 0.95, "Mo": 0.51, "B": -1.09}, "charges_of_unlike_sites_e": {"V1": 1.06, "V2": 0.9, "B1": -1.14, "B2": -1.04, "B3": -1.1}, "mean_basin_volumes_Å3": {"V": 9.4, "Mo": 13.2, "B": 9.4}}, "ground_state": {"method": "r²SCAN", "program": "our DFT code", "energy_above_hull_meV_per_atom": 0, "magnetic_order": "none"}, "run_times": {"this_property": ["Our DFT code, r²SCAN single point with Bader charges (10 atoms, 800 k-points): 41 s on 4 vCPUs (AMD EPYC)."]}}